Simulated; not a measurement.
{"fragment": "SiCl", "formula": "SiCl", "covered_by": "Si*, 19 in the cell, or 16.9 a nm²", "face": "Mo(110)", "about": "Part of a network of reactions for the thermal atomic layer deposition of Mo on itself. The slab was cut from the crystal at rev-vdW-DF2's lattice (a = 3.149 Å), and is 6.7 Å thick, with its lowest 50% of atoms held. In rev-vdW-DF2's tests of this slab with Cl, CO and an adatom, a finer k-mesh than the energies' moved an energy of adsorption by up to 0.03 eV (1.5%), a wider cell (where the site was the same) by 0.02 eV (0.8%), and more held layers by 0.02 eV (0.9%), where the percentages are of those energies' mean size. ", "method": "Plane-wave PAW DFT in our DFT code. rev-vdW-DF2 made the structures and vibrations, from starts that learned potentials proposed, and r²SCAN+rVV10, optB88-vdW and RPBE are single points on those structures. optB88-vdW is close kin to rev-vdW-DF2, so their agreement shows little. RPBE has no dispersion, so it binds large fragments too weakly, to the slab and to each other. A star marks what is adsorbed. Energies are electronic, with no zero-point energy unless they say so. PET-MAD ran with D3 dispersion. The slab is Mo64, with its lowest 32 atoms held, in a cell of 1.12 nm² by 25 Å, with a dipole correction. Its k-mesh is 2×2 shifted for structures and 3×3 for energies, which are extrapolated from a Gaussian smearing of 0.2 eV. Each energy had a search for lower electronic states. rev-vdW-DF2's also tested for a magnet, and the other methods have spin only where it found one. In a bond or a structure the slab's atoms are marked (s) and the layer's (l), and z is from the slab's highest atom under the layer alone. Atoms count as bonded within 1.22 times the sum of their covalent radii plus 0.1 Å, and hollows of different stacking aren't told apart. Wavenumbers are with the slab held still, so by the reduced mass the stretch of a bond to one of its atoms is too low, by up to about half where that atom is much the lighter. The layer is held still too, so the stretch of a heavy atom's bond to one of its light atoms can be several times too low. The layer serves as the surface. Its atoms stay near their places in the lowest arrangement found in which all touch the slab, and none of the slab's moves by over about 1.8 Å. Each energy is taken against that layer alone. Whatever the equation names is added to the whole layer. Whether such a layer would form, or last at a process's temperature, isn't tested here.", "the_layer_alone_in_rev-vdW-DF2": {"copies_by_their_bonds": {"Si to 3 Mo": 14, "no bond to the slab": 2, "Si to 4 Mo": 2, "Si to 1 Mo": 1}, "contacts_of_bonding_length_between_copies": {"Si–Si": 34}}, "known_errors": ["Against 9 binding energies of H, O and small molecules on Ru, Rh and Ir, derived from measurements, the mean absolute error was 0.33 eV (29% of the mean size) in rev-vdW-DF2, 0.49 (43%) in r²SCAN+rVV10, 0.33 (29%) in optB88-vdW and 0.29 (25%) in RPBE. In rev-vdW-DF2, all of them were too strong. RPBE's error is mostly that of NH₃ and two alkanes, which it binds too weakly or not at all. In rev-vdW-DF2, 7 differences between them of over 0.2 eV (0.61 on average) were 25% off, and 100% had the right sign. So rev-vdW-DF2 missed our pass mark (0.2 eV and 25%, with differences under 50% off and 85% right in sign). Trends between faces are barely tested. No measured case had a halogen, a precursor or a large ligand, or was on Mo or a compound.", "That check is of clean faces. Among spectators only two values were checked, water's binding among O on Ru and CO's barrier to burning among O on Rh (with 0.44 of a layer, against the measured 0.5), and the mean absolute error was 0.18 eV (20% of the mean size) in rev-vdW-DF2, 0.33 (37%) in r²SCAN+rVV10, 0.18 (21%) in optB88-vdW and 0.27 (30%) in RPBE. These are too few for a pass.", "A lower arrangement may exist. A fragment that is no step's reactant has seldom had such a start.", "Of 161 random states and tops on covered faces, a search twice as long from another seed found one lower by over 0.1 eV for 29 (18%), by 1.12 eV at most, and only a higher one for 25. It found one for 1 of the 2 that had none.", "In 14 random cases with no spin in the narrower cells, VASP's r²SCAN+rVV10 gave the saddles' heights over their two ends within 0.008 eV of this program's on average (1.0% of their mean size), and 0.04 eV at worst."], "search": "The learned potential PET-MAD relaxed 40 starts, and then 16 changes to the lowest. Another learned potential relaxed the lowest again, with more starts. DFT relaxed 5 of the proposed structures.", "reaction": "SiH4(g) + HCl(g) → SiCl* + 2.5 H2(g)", "its_energy_eV": {"covered": {"rev-vdW-DF2": -1.12, "r²SCAN+rVV10": -0.97, "optB88-vdW": -1.08, "RPBE": -0.67, "range": "0.45 eV, 47% of their mean size (0.15 eV without RPBE)", "signs": "agree"}, "clean": {"rev-vdW-DF2": -2.44, "r²SCAN+rVV10": -2.59, "optB88-vdW": -2.38, "RPBE": -2.03}}, "rise_from_the_clean_face_eV": {"rev-vdW-DF2": 1.32, "r²SCAN+rVV10": 1.62, "optB88-vdW": 1.3, "RPBE": 1.36, "range": "0.32 eV, 23% of their mean size (0.32 eV without RPBE)", "signs": "agree"}, "in_rev-vdW-DF2": {"bonded": "Si to 3 Si", "bonded_on_the_clean_face": "Si to 4 Mo", "bonds_to_the_slab_Å": {"Si1–Si(l)": [2.35, 2.4, 2.4]}, "own_bonds_Å": {"Si1–Cl2": 2.09}, "bader_charge_e": -0.04, "bader_charges_e": {"Si1": 0.69, "Cl2": -0.74}, "work_function_eV": {"the_layer_alone": 4.85, "with_it": 5.03}, "wavenumbers_cm-1": "57 74 164 272 335 506", "structure_Å": "Si1 0.00 0.00 3.55; Cl2 1.19 0.55 5.18; Si(l) 0.96 -1.39 1.85; Si(l) 0.00 1.49 1.73; Si(l) -2.37 -0.33 3.78"}, "doubts": ["Some of these results are doubtful; see the notes after them."], "notes_on_the_results": {"doubts": ["SiCl* moves an atom of the slab or the layer by 0.85 Å, so it doesn't simply lie on the face as that was cut.", "In rev-vdW-DF2 2 of 3 starts of SiCl* on the clean face didn't stay as they were. The lowest of those became Cl* + Si*, 0.85 eV below the given state, which may be short-lived."]}, "run_times": ["a search for a fragment's layers with the learned potential PET-MAD (89 atoms): 1,412 s on 16 vCPUs (AMD EPYC).", "anneals by molecular dynamics, and relaxations with a learned potential, and not DFT (83 atoms): 107 s on one shared H100.", "relaxations with a learned potential, and not DFT, 2 runs (83 to 85 atoms): 2 to 7 s each on one shared H100.", "rev-vdW-DF2 relaxation of a slab in our DFT code, 10 runs (83 to 85 atoms): 49 to 363 s each on 16 vCPUs (AMD EPYC, Intel Xeon).", "rev-vdW-DF2 single point on a slab in our DFT code, with a search for lower electronic states, 4 runs (83 to 85 atoms): 28 to 1,250 s each on 16 vCPUs (AMD EPYC, Intel Xeon).", "a search for a fragment's poses with the learned potential PET-MAD (85 atoms): 217 s on 16 vCPUs (Intel Xeon).", "r²SCAN+rVV10 single point on a slab in our DFT code, with a search for lower electronic states, 2 runs (83 to 85 atoms): 180 to 182 s each on 16 vCPUs (AMD EPYC).", "optB88-vdW single point on a slab in our DFT code, with a search for lower electronic states, 2 runs (83 to 85 atoms): 69 to 184 s each on 16 vCPUs (Intel Xeon).", "RPBE single point on a slab in our DFT code, with a search for lower electronic states, 2 runs (83 to 85 atoms): 54 to 59 s each on 16 vCPUs (Intel Xeon).", "rev-vdW-DF2 force constants of an adsorbate by finite differences in our DFT code (85 atoms): 226 s on 16 vCPUs (AMD EPYC)."]}